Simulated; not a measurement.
{"formula": "NbO(PO4)", "space_group": "P4/n", "property": "lattice thermal conductivity", "of": {"temperature_K": 600}, "method": {"name": "the phonons' Boltzmann equation with three-phonon, four-phonon and isotope scattering, and wave-like tunnelling between branches, on forces from r²SCAN", "program": "The DFT code, phono3py 4.13 and FourPhonon 1.3, with our own scripts for the force constants", "known_error": "In our test of r²SCAN near 300 K on 44 crystals that are bonded in three dimensions, it lay typically 13% above single crystals' measured values and 50% above polycrystals', and one in ten was off by a factor of 2."}, "notes": ["The conductivity is a mean over directions, for the perfect lattice as it is at 0 K, whether or not that survives to this temperature.", "The force constants were fitted to the forces in 100 randomly displaced supercells, with Born charges found by perturbation theory with r²SCAN.", "The strongest bonds set the cubic forces' share, which says little of a loosely held atom.", "The carriers' medians are weighted by the heat that each mode carries, and that of the free path needn't be the product of the other two. These medians follow whichever modes still carry the heat, so more scattering can raise them.", "Branches are counted from the lowest at each wavevector.", "The phonons' mesh has 539 wavevectors, and a listed mode's share of the heat is that of all its equivalent wavevectors together. The modes nearest Γ also stand for the longer waves that the mesh misses, so their shares, and those of the lowest frequencies, depend on the mesh. The four-phonon rates are sampled at random, so the lifetime and share of a mode that is scattered mostly that way can be far off.", "Tunnelling between branches is in the conductivity, and is left out of the shares of the heat and of the medians.", "The grains' walls are taken to scatter every phonon. The values by axis within one grain have the bulk crystal's tunnelling.", "An element's sites are numbered in the order in which the structure lists them.", "Wavevectors q are in the reciprocal axes of the conventional cell.", "The remaining notes are on the crystal's structure and ground state.", "In a wide-gap oxide of Ti, V, Nb, Ta, Mo or W, the gap in r²SCAN is typically 0 to 15% below the measured edge of absorption, by our tests."], "structure": {"origin_choice": 2, "cell": {"a": 6.419, "c": 4.103}, "sites": [["Nb", "2c", 0.25, 0.25, 0.2813], ["P", "2a", 0.25, 0.75, 0], ["O", "2c", 0.25, 0.25, 0.7098], ["O", "8g", 0.0561, 0.7302, 0.786]], "relaxed_in": "r²SCAN", "starting_structure": "a measured one from the Crystallography Open Database"}, "values": {"conductivity_W_per_m_K": 4.7, "conductivity_by_axis_W_per_m_K": {"a": 5.3, "b": 5.3, "c": 3.6}, "isotopically_pure_conductivity_W_per_m_K": 4.7, "conductivity_in_100_nm_grains_W_per_m_K": 3.9, "conductivity_by_axis_within_one_100_nm_grain_W_per_m_K": {"a": 4.3, "b": 4.3, "c": 3.1}, "frequency_below_which_heat_is_carried_in_100_nm_grains_cm-1": {"50%": 124, "90%": 823}, "percent_of_heat_by_the_lowest_three_branches_in_100_nm_grains": 45, "lattice_thermal_diffusivity_mm2_per_s": 1.6, "isochoric_heat_capacity_MJ_per_m3_K": 2.96, "heat_carriers": {"median_free_path_nm": 8.4, "median_speed_km_per_s": 3.5, "median_lifetime_ps": 2.6, "percent_of_heat_capacity_that_carries_half_the_heat": 2.0}, "frequency_below_which_heat_is_carried_cm-1": {"50%": 99, "90%": 789}, "percent_of_heat_by_frequency_cm-1": {"0 to 100": 51, "100 to 200": 24, "200 to 300": 6, "300 to 400": 3, "400 to 500": 4, "500 to 600": 1, "600 to 700": 1, "700 to 800": 2, "800 to 900": 7, "over 900": 3}, "percent_of_heat_by_branch": {"1": 24, "2": 27, "3": 4, "4": 5, "5": 6, "6": 5, "7 to 42": 30}, "modes_that_carry_the_most_heat": [{"branch": 2, "at": "q = (1/7, 0, 0)", "equivalent_wavevectors": 4, "frequency_cm-1": 29, "speed_km_per_s": 3.8, "lifetime_ps": 51, "percent_of_heat": 5.7}, {"branch": 1, "at": "q = (1/7, 0, 1/11)", "equivalent_wavevectors": 8, "frequency_cm-1": 38, "speed_km_per_s": 3.5, "lifetime_ps": 23, "percent_of_heat": 3.9}, {"branch": 1, "at": "q = (1/7, 0, 0)", "equivalent_wavevectors": 4, "frequency_cm-1": 26, "speed_km_per_s": 3.6, "lifetime_ps": 36, "percent_of_heat": 3.7}, {"branch": 2, "at": "q = (1/7, 1/7, 1/11)", "equivalent_wavevectors": 8, "frequency_cm-1": 61, "speed_km_per_s": 4.7, "lifetime_ps": 9.2, "percent_of_heat": 2.4}, {"branch": 2, "at": "q = (1/7, 1/7, 0)", "equivalent_wavevectors": 4, "frequency_cm-1": 57, "speed_km_per_s": 5.1, "lifetime_ps": 13, "percent_of_heat": 2.3}, {"branch": 2, "at": "q = (1/7, 0, 1/11)", "equivalent_wavevectors": 8, "frequency_cm-1": 43, "speed_km_per_s": 4.2, "lifetime_ps": 8.9, "percent_of_heat": 2.1}, {"branch": 1, "at": "q = (1/7, 1/7, 0)", "equivalent_wavevectors": 4, "frequency_cm-1": 37, "speed_km_per_s": 3.7, "lifetime_ps": 19, "percent_of_heat": 1.7}, {"branch": 2, "at": "q = (0, 0, 1/11)", "equivalent_wavevectors": 2, "frequency_cm-1": 24, "speed_km_per_s": 3.1, "lifetime_ps": 37, "percent_of_heat": 1.4}], "heat_capacity_weighted_anharmonic_linewidth_percent_of_frequency": 3.2, "cubic_forces_at_classical_thermal_displacements_percent_of_harmonic": 18, "four_phonon_percent_of_heat_carrying_phonons_scattering": 23, "tunnelling_percent_of_conductivity": 9}, "ground_state": {"method": "r²SCAN", "program": "dft", "energy_above_hull_meV_per_atom": 0, "magnetic_order": "none"}, "notes_on_the_results": {"notes": ["The conductivity would be 38% higher without four-phonon scattering, and 1% lower in the relaxation-time approximation.", "Our own correction for the longest sound waves, which phono3py's mesh samples poorly, gives 9% of the conductivity.", "Tunnelling isn't calculated again for the mean values without four-phonon scattering, with one isotope of each element and in grains, but is held at 0.44 W/(m K).", "By the fitted force constants, the lowest optical mode at Γ is 71 cm⁻¹, moving the atoms mostly perpendicular to c, with 98% of its kinetic energy on O (97% on O2); and the lowest mode of the waves that double the cell, at Z, is 68 cm⁻¹, moving the atoms mostly perpendicular to c, with 43% of its kinetic energy on O (39% on O2), 39% on Nb and 18% on P.", "A separate calculation of its harmonic spectrum, by frozen waves, found no imaginary mode at its own wavevectors."]}, "run_times": {"this_property": ["Drawing of randomly displaced supercells: 3 s on 4 vCPUs (AMD EPYC).", "r²SCAN single point, 54 runs: from 12 s (56 atoms, 4 k-points) to 23 s (70 atoms, 4 k-points) on 4 vCPUs (AMD EPYC), summing to 16 min.", "r²SCAN single point, 50 runs: from 8 s (56 atoms, 2×2×2 k-mesh) to 21 s (70 atoms, 2×2×2 k-mesh) on 16 vCPUs, summing to 8.9 min.", "r²SCAN DFPT permittivity and Born charges with their ground state (14 atoms, 54 k-points, further k-points of its own for the field's response): 10 s on 16 vCPUs (AMD EPYC).", "phono3py and FourPhonon, phonon Boltzmann transport with three-phonon scattering and randomly sampled four-phonon processes, after a fit of force constants to given forces (14 atoms, 539 three-phonon q-points): 4.0 min on 16 vCPUs (AMD EPYC).", "Together these used 4.5 vCPU-hours."]}}